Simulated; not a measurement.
{"material": "A free film of polar orthorhombic (Pca2₁) HfO2 with (110) faces, 8 layers of cations thick, at its crystal's own lattice, with 3 × (O replaced by NH) on each face of the cell", "series": ["A free film of polar orthorhombic (Pca2₁) HfO2 with (110) faces, 8 layers of cations thick, at its crystal's own lattice, with both faces ended alike. What changes is the ending.", "A free film of HfO2 with faces that come from the fluorite cube's {110}, 8 layers of cations thick, at its crystal's own lattice, with 3 × (O replaced by NH) on each face of the cell. What changes is the phase and its face.", "A free film of polar orthorhombic (Pca2₁) HfO2 with (110) faces, 8 layers of cations thick, at its crystal's own lattice, with n × (O replaced by NH) on each face of the cell. What changes is the number n.", "A free film of a compound in the phase polar orthorhombic (Pca2₁) with (110) faces, 8 layers of cations thick, at its crystal's own lattice, with 3 × (O replaced by NH) on each face of the cell. What changes is the compound."], "method": "Plane-wave PAW DFT in VASP 6.6.1, with static nuclei and a 600 eV cutoff, on a neutral periodic film of Hf16O26N6H6 with 14 Å of vacuum and a dipole correction. It was cut from the crystal's r²SCAN+rVV10 structure (indexed on a cell of 5.225, 5.015 and 5.038 Å at 90.0°, 90.0° and 90.0°), with a face of 5.038 × 7.242 Å at 90.0°. Energies are on a 2×1 k-mesh that is shifted off Γ. Levels are on a 2×2 one with Γ, which can miss a band's edge, and so are HSE06's energies, as differences from r²SCAN+rVV10's. One-shot HSE06 is HSE06's energy and levels on r²SCAN+rVV10's orbitals, without self-consistency. There is no vibrational energy, substrate or electrode. The learned potential PET-MAD, with an electrostatic term of ours, relaxed 1153 arrangements of a face on 2 cuts of the crystal, with the inside held, and then 61 whole films. It also relaxed 8 starts made from the forms that like films take at another thickness or strain, in a smaller cell or in a like compound. With steps from PET-MAD, r²SCAN+rVV10 relaxed 8 structures, and this is the lowest that keeps the phase. The others ended +0.15, +0.51, +0.58, +0.60, +0.64, +0.64 and +0.85 eV from it. No larger cell was searched, and no other phase unless this film or a like one fell into it. Every atom was free, with no symmetry. The other functionals' values are single points on that structure and on its crystal's. By our own marks, a film keeps its phase if at most a twentieth of its middle layers' bonds break, as few are new, and as vectors they lie within 0.35 Å of the crystal's on average. A bond that moves by over 1.2 Å counts as broken.", "known_errors": ["We have no measured energy for this sort of ending.", "The crystals' ionisation energies in HSE06, one-shot or self-consistent, against 9 from photoemission on oxides and GaN: 7% off on average (our mark is 10%), and 3 are too large in size; the changes between them are 71% off (mark 50%), and 24 of 27 go the right way. This missed our marks.", "A search with twice the effort, from another seed, found a lower form, by over 0.02 J/m², in 3 of 34 films with an ending or moved ions that keep their phase. The largest gain was 0.09 J/m², or 8% of their mean surface energy.", "The records give the forms so found, but a film with no such start may have missed as much.", "With hydrogen on the faces, the levels depend on which of several nearly tied arrangements is lowest. In 33 of our first 94 watered films with several forms, those within 0.1 eV of each other differed by over 0.5 eV in the vacuum's step, and by up to 1.9 eV, or 30% of an ionisation energy.", "In PBEsol, Quantum ESPRESSO's energies for each area differ from VASP's by 1.1% on average, in 82 of our bare films.", "On average over the 348 of our bare HfO2 films that had both, one-shot HSE06 differs from self-consistent HSE06 by 0.3% in the energy for each area, +0.05 eV (+0.6%) in the ionisation energy and +0.13 eV (+2.5%) in the gap.", "Another code, our DFT code, with its own PAW files, puts the polar, antipolar and tetragonal crystals' r²SCAN+rVV10 energies over the monoclinic's within 2.1 meV per cation of VASP's, and within 3.5%."], "thickness_at_the_crystal's_density_nm": 1.45, "r²SCAN+rVV10_phase": "Of the 78 bonds that its middle has as cut, it has broken 0, and it has made 0 new. As vectors they lie 0.14 Å from the crystal's. The coordination there is 6.7. So it keeps its phase.", "energies": {"about": "The film's energy over that of its crystal and the gases, for the area of its two faces, so it's their mean. The cell takes up 6 NH3 and gives off 6 H2O, as free molecules at 0 K.", "surface_energy_J_per_m2": {"r²SCAN+rVV10": 3.366, "r²SCAN": 3.144, "PBEsol": 2.855, "LDA": 3.099, "one-shot HSE06": 2.866, "HSE06": 2.856, "spread_as_percent_of_the_main_value": 15}, "the_compound's_usual_phase": "monoclinic (P2₁/c)", "the_film's_energy_over_that_phase's_crystal_and_the_gases_meV_per_cation": {"r²SCAN+rVV10": 1003.1, "r²SCAN": 956.5, "PBEsol": 872.8, "LDA": 930.7, "one-shot HSE06": 887.7, "HSE06": 885.5}, "its_own_crystal's_part_of_that_meV_per_cation": {"r²SCAN+rVV10": 44.8, "r²SCAN": 61.7, "PBEsol": 60.0, "LDA": 48.6, "one-shot HSE06": 71.9, "HSE06": 72.4}, "coverage": "8.22 × (O replaced by NH) per nm²", "energy_of_the_change_from_the_bare_film_eV": {"for": "each (O replaced by NH)", "r²SCAN+rVV10": 0.981, "r²SCAN": 1.003, "PBEsol": 0.89, "LDA": 0.931, "one-shot HSE06": 0.906, "HSE06": 0.904, "methods_agree_on_the_sign": "yes"}}, "r²SCAN+rVV10_stress": {"about": "The film's stress beyond its crystal's, as the mean of its two faces. It's positive where a face would shrink, and x is along the cell's first axis.", "surface_stress_N_per_m": {"xx": -4.08, "yy": 6.89, "xy": -0.02}}, "r²SCAN+rVV10_polarisation": {"cations'_mean_shift_against_the_anions_along_x_y_and_the_normal_A": {"in_the_crystal": [-0.287, 0.0, 0.0], "in_the_film's_middle": [-0.234, 0.0, 0.0]}, "about_that_shift": "The film's is the crystal's, plus the mean change in each middle cation's offset from the centre of the 8 anions that are its nearest in the unstrained crystal.", "that_shift_in_the_middle_along_the_crystal's_as_percent_of_it": 81}, "levels_eV": {"the_top's_vacuum_over_the_bottom's": {"r²SCAN+rVV10": -0.01, "r²SCAN": -0.01, "PBEsol": -0.01, "LDA": -0.01, "HSE06": -0.01}, "about_the_edges": "Against the vacuum beside each face. The film's own edges are its last filled and first empty levels, wherever in the film they lie. The crystal's edges are those of the bulk, placed by the mean potential at the middle layers' cations, so they leave out surface states and confinement.", "the_film's_own_edges": {"r²SCAN+rVV10": {"top": {"ionisation_energy": 4.57, "electron_affinity": 1.07}, "bottom": {"ionisation_energy": 4.58, "electron_affinity": 1.07}, "gap": 3.5}, "one-shot HSE06": {"top": {"ionisation_energy": 5.17, "electron_affinity": 0.93}, "bottom": {"ionisation_energy": 5.18, "electron_affinity": 0.94}, "gap": 4.24}, "HSE06": {"top": {"ionisation_energy": 5.09, "electron_affinity": 0.96}, "bottom": {"ionisation_energy": 5.1, "electron_affinity": 0.97}, "gap": 4.12}}, "the_crystal's_edges": {"r²SCAN+rVV10": {"top": {"ionisation_energy": 5.45, "electron_affinity": 0.44}, "bottom": {"ionisation_energy": 5.45, "electron_affinity": 0.45}, "gap": 5.01}, "one-shot HSE06": {"top": {"ionisation_energy": 6.2, "electron_affinity": -0.07}, "bottom": {"ionisation_energy": 6.21, "electron_affinity": -0.06}, "gap": 6.27}, "HSE06": {"top": {"ionisation_energy": 6.08, "electron_affinity": -0.1}, "bottom": {"ionisation_energy": 6.09, "electron_affinity": -0.09}, "gap": 6.18}}, "change_in_the_crystal's_ionisation_energy_from_the_bare_film_as_the_faces'_mean": {"r²SCAN+rVV10": -0.79, "one-shot HSE06": -0.79, "HSE06": -0.83, "methods_agree_on_the_sign": "yes"}}, "r²SCAN+rVV10_structure": {"about": "Coordinations are Hoppe's effective ones, with their weighted bond lengths. An anion's charge is Bader's, with its hydrogens'. A face's anions are those down to 1.2 Å under its outer layer of cations.", "space_group_within_0.05_A": "P2_1", "its_cut_leaves_two_like_faces": true, "the_crystal": {"coordination": 6.8, "bond_A": 2.131, "bader_charge_e": 2.66, "anions": ["4 O on 3 cations at 2.10 Å, -1.32 e", "4 O on 4 cations at 2.17 Å, -1.34 e"]}, "layers_of_cations_from_the_top": {"coordination": [5.4, 6.1, 6.8, 6.6, 6.6, 6.8, 6.1, 5.4], "bond_A": [2.131, 2.123, 2.141, 2.122, 2.122, 2.141, 2.123, 2.131], "bader_charge_e": [2.53, 2.58, 2.65, 2.66, 2.66, 2.65, 2.58, 2.53]}, "spacings_between_them_A": [1.509, 2.009, 1.627, 2.015, 1.627, 2.01, 1.508], "their_changes_from_the_crystal's_percent": [-3.9, -1.9, 3.6, -1.6, 3.6, -1.8, -4.0], "each_face's_anions_and_any_foreign_ones_inside": {"top": ["1 NH on 3 cations at 2.24 Å, -1.22 e", "1 NH2 on 2 cations at 2.41 Å, -0.68 e", "3 O on 3 cations at 2.11 Å, -1.32 e"], "bottom": ["1 NH on 3 cations at 2.24 Å, -1.22 e", "1 NH2 on 2 cations at 2.41 Å, -0.68 e", "3 O on 3 cations at 2.11 Å, -1.32 e"], "inside": ["2 N on 4 cations at 2.14 Å, -1.69 e"]}, "cell_A": [[5.038, 0.0, 0.0], [0.0, 7.242, 0.0], [0.0, 0.0, 30.6]], "fractional_positions": {"H": "0.8221 0.0434 0.7717; 0.1067 0.0330 0.7471; 0.3260 0.5242 0.7415; 0.8263 0.7218 0.2584; 0.6075 0.2130 0.2531; 0.3235 0.2024 0.2283", "N": "0.9070 0.0346 0.7414; 0.4747 0.5269 0.7191; 0.9924 0.2530 0.6502; 0.4929 0.9929 0.3498; 0.9749 0.7191 0.2808; 0.4077 0.2113 0.2586", "O": "0.9539 0.5168 0.7080; 0.4915 0.0172 0.6986; 0.0581 0.8087 0.6678; 0.4930 0.3051 0.6440; 0.5637 0.7067 0.6432; 0.0931 0.5956 0.5959; 0.5158 0.0093 0.5952; 0.0088 0.9812 0.5878; 0.6084 0.4880 0.5680; 0.1148 0.2804 0.5517; 0.5057 0.7820 0.5277; 0.6151 0.1628 0.5247; 0.0041 0.7575 0.5226; 0.5042 0.4884 0.4774; 0.1153 0.0830 0.4753; 0.0058 0.4639 0.4722; 0.6150 0.9655 0.4483; 0.1084 0.7579 0.4319; 0.5091 0.2647 0.4122; 0.0159 0.2365 0.4048; 0.5932 0.6504 0.4041; 0.0638 0.5390 0.3568; 0.9934 0.9407 0.3560; 0.5581 0.4373 0.3322; 0.9913 0.2287 0.3012; 0.4540 0.7291 0.2920", "Hf": "0.7236 0.7670 0.7022; 0.7247 0.2784 0.6999; 0.2232 0.5230 0.6583; 0.2526 0.0363 0.6452; 0.7650 0.2431 0.5891; 0.7535 0.7527 0.5831; 0.2589 0.0132 0.5337; 0.2550 0.5284 0.5321; 0.7551 0.7174 0.4679; 0.7589 0.2327 0.4662; 0.2538 0.4931 0.4169; 0.2652 0.0026 0.4109; 0.7530 0.2096 0.3547; 0.7231 0.7228 0.3417; 0.2250 0.9676 0.3001; 0.2235 0.4789 0.2977"}}, "run_times": ["a crystal's r²SCAN+rVV10 relaxation in VASP, with steps from PET-MAD, 6 runs (12 atoms): 264 to 519 s each on 8 vCPUs (AMD EPYC).", "a search of the faces with the learned potential PET-MAD, 7 runs (48 to 54 atoms): 126 to 409 s each on 16 vCPUs (AMD EPYC, Intel Xeon).", "a film's r²SCAN+rVV10 relaxation in VASP, with steps from PET-MAD, 9 runs (48 to 54 atoms): 416 to 1,668 s each on 16 vCPUs (AMD EPYC, Intel Xeon).", "relaxations with the learned potential PET-MAD, 7 runs (48 to 54 atoms): 23 to 71 s each on 8 vCPUs (AMD EPYC, Intel Xeon).", "a film's single points in VASP, in r²SCAN+rVV10, r²SCAN, PBEsol and the LDA, with Bader's charges by critic2, 2 runs (48 to 54 atoms): 560 to 598 s each on 16 vCPUs (AMD EPYC, Intel Xeon).", "a film's one-shot HSE06 single point in VASP, after one in r²SCAN+rVV10, 2 runs (48 to 54 atoms): 619 to 1,211 s each on 16 vCPUs (AMD EPYC).", "a film's HSE06 single point in VASP, after one in r²SCAN+rVV10, 2 runs (48 to 54 atoms): 3,194 to 3,309 s each on 32 vCPUs (Intel Xeon).", "a crystal's single points in VASP, in r²SCAN+rVV10, r²SCAN, PBEsol and the LDA, with Bader's charges by critic2, 2 runs (12 atoms): 138 to 257 s each on 8 vCPUs (AMD EPYC, Intel Xeon).", "a crystal's one-shot HSE06 single point in VASP, after one in r²SCAN+rVV10, 3 runs (12 atoms): 124 to 135 s each on 8 vCPUs (AMD EPYC, Intel Xeon).", "a crystal's HSE06 single point in VASP, after one in r²SCAN+rVV10, 3 runs (12 atoms): 583 to 1,012 s each on 32 vCPUs (AMD EPYC).", "a crystal's r²SCAN+rVV10 relaxation in VASP, with steps from PET-MAD, 3 runs (12 to 24 atoms): 415 to 482 s each on 16 vCPUs (AMD EPYC).", "a crystal's single points in VASP, in r²SCAN+rVV10, r²SCAN, PBEsol and the LDA, with Bader's charges by critic2 (12 atoms): 176 s on 16 vCPUs (AMD EPYC).", "a molecule's r²SCAN+rVV10 relaxation in VASP, and its single points in the other functionals, 2 runs (3 to 4 atoms): 344 to 457 s each on 16 vCPUs (AMD EPYC, Intel Xeon)."]}